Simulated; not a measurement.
{"formula": "Fe2SiO4", "space_group": "Pnma", "property": "the elastic constants, and the bulk, shear and Young's moduli", "method": {"name": "small strains, starting from the crystal as relaxed in LAK", "program": "VASP 6.6.1", "run_in": "LAK", "as_run": ["VASP strained the relaxed crystal, in LAK."], "in_general": "The cell is strained slightly along each independent direction, its atoms are relaxed, and the elastic constants are read from the stresses, in the ground state's own method and magnetic order. The moduli are Hill's means for a dense polycrystal at 0 K. They say how a perfect crystal gives at first, and nothing of when it yields or breaks. Our DFT code, VASP or ABINIT gives the forces and stresses, and our own scripts fit the constants to them. Outside our DFT code they also relax the atoms, and they correct VASP's stress for its cutoff."}, "notes": ["VASP strained the relaxed crystal, in LAK."], "caution": "Some of these results are doubtful; see the notes after them.", "values": {"bulk_modulus_in_GPa": null, "shear_modulus_in_GPa": null, "Young's_modulus_in_GPa": null}, "structure": {"cell": {"a": 10.576, "b": 6.106, "c": 4.843}, "sites": [["Fe", "4a", 0, 0, 0], ["Fe", "4c", 0.2181, 0.25, 0.4879], ["Si", "4c", 0.4015, 0.25, 0.9355], ["O", "4c", 0.0436, 0.25, 0.7054], ["O", "4c", 0.4093, 0.25, 0.2714], ["O", "8d", 0.1665, 0.5365, 0.2968]], "relaxed_in": "LAK", "starting_structure": "a measured one from the Crystallography Open Database"}, "notes_on_the_results": {"notes": ["Stiffness: no reliable result. A strained cell lies 0.2 meV per atom higher than it would if its stress were linear in the strain, so the stresses give no reliable elastic constants. That can happen where a strain lets an open shell's orbitals or spins settle into another state, or where the crystal is near an instability.", "A linear fit to the stresses all the same gives, in GPa, C₁₁ = 165, C₁₂ = 91.5, C₁₃ = 91.5, C₂₂ = 260, C₂₃ = 95.3, C₃₃ = 259, C₄₄ = 51.9, C₅₅ = 53.1, C₆₆ = 5.2 (atoms relaxed under strains of about 1%, x along a and y in the plane of a and b). Hill's mean of those gives a bulk modulus of 134 GPa and a shear modulus of 34.0 GPa. These numbers may be far off, and don't count as results."]}, "run_times": {"this_calculation": ["The learned potential PET-OMat, finite-difference Hessian to precondition DFT's relaxation, 7 runs (28 atoms): 11 to 14 s each on 4 vCPUs (AMD EPYC), summing to 84 s.", "VASP, LAK relaxation in a fixed cell for the elastic constants, 7 runs (28 atoms, 168 k-points, spin-polarised): from 28 min (3 steps) to 3.7 h (8 steps) on 32 vCPUs, summing to 16 h.", "VASP, LAK single point for the elastic constants (28 atoms, 168 k-points, spin-polarised): 22 min on 16 vCPUs (AMD EPYC).", "Together these used 512 vCPU-hours."]}}